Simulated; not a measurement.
{"material": "amorphous SiO₂/largely crystalline HfO₂ with an oxide layer of 50% Gd and 50% Sm", "family": "dipole layers between amorphous silica and largely crystalline hafnia", "design": {"dopant": "Sm", "codopant": "Gd", "share": 50}, "added_cations_1e14_per_cm2": {"Gd": 3.63, "Sm": 3.63}, "method": "Learned potentials made this structure. NEP89 quenched the two films, and PET-MAD relaxed them, and then, with every mass set to 25 u, melted the middle of the stack at 5000 K, held it at 3200 K for 4.5 ps, cooled it to 1400 K in 9 ps and then to 100 K, and relaxed it. r²SCAN in VASP at 420 eV (PAW, Γ point, dipole correction) then relaxed it for up to 12 steps, towards 0.12 eV/Å. Atoms tagged 0 stayed where the potentials put them, and those tagged 2 moved as one body. A threshold shift is the vacuum step of a blank, which is the same stack with a layer of HfO₂, less this stack's. The learned potential is poor for open 4f shells, so it melted Y in place of Gd, and only the DFT relaxation tells the two apart. There Gd is trivalent, with its 4f electrons held in the core, so their levels are left out of the gap. The learned potential is poor for open 4f shells, so it melted Y in place of Sm, and only the DFT relaxation tells the two apart. There Sm is trivalent, with its 4f electrons held in the core, so their levels are left out of the gap. Our DFT code has no PAW file of Eu, Gd or Yb with 4f in the core, so VASP calculated these cells. The undoped ones are our DFT code's.", "check_against_measurements": "This method missed its check: for six elements, differences between mean shifts were 0.32 V off, where 0.25 was allowed and predicting no change gives 0.44. That supports a large change's direction, and not its size. The other quantities are unchecked. Measured with Gd alone, in other stacks: about −0.35 V from a cap of unknown dose, though +0.11 V without the gate's silicon overlayer (Caraveo-Frescas et al., Applied Physics Letters, 2012). No measured shift was compared for Sm.", "limits": "There is no silicon channel, gate metal or fixed charge, and the layer was put at the interface by hand. The potentials have no explicit long-range electrostatics. PET-MAD's energies favour large dipoles more than r²SCAN's do, so it probably exaggerates differences between layers. The slab's free faces can set its gap. The melt's height is fixed by an assumed volume for each oxide, which the added thickness mostly repeats.", "note": "This is one small glass. Its step scatters from glass to glass by 0.6 to 1.2 V, depending on the layer, so only the mean of many is a prediction. A state's shares are of its weight inside VASP's PAW spheres, and another division would give other shares.", "caution": "Some of these results are doubtful; see the notes after them.", "zero_of_the_shifts": "The blank only adds HfO₂ to HfO₂, which should shift nothing, yet its vacuum step lies 0.26 ± 0.05 V from that of the stack with no layer, for an unknown cause. So the zero of these shifts is unsure by about that much, and those from the blank were mostly more negative than the measured ones.", "threshold_shift_of_all_cells_V": {"mean": -0.564, "standard_error": 0.083, "cells": 127, "mean_from_the_stack_with_no_layer": -0.296}, "r2SCAN": {"vacuum_step_hafnia_less_silica_eV": -1.915, "slab_gap_eV": 4.109, "highest_filled_state_shares": {"O": 0.94, "Si": 0.0, "Hf": 0.05, "Gd": 0.01, "Sm": 0.01}, "lowest_empty_state_shares": {"O": 0.22, "Si": 0.0, "Hf": 0.33, "Gd": 0.05, "Sm": 0.4}, "threshold_shift_V": 0.422, "largest_force_left_eV_per_angstrom": 0.319, "dopants": {"Gd": {"effective_coordination_number": 5.17, "oxygen_bond_angstrom": 2.286, "share_of_its_oxygens_on_Si": 0.78, "share_of_its_oxygens_on_Hf": 0.17}, "Sm": {"effective_coordination_number": 5.2, "oxygen_bond_angstrom": 2.331, "share_of_its_oxygens_on_Si": 0.37, "share_of_its_oxygens_on_Hf": 0.58}}, "Si_O_Si_bridges": 39, "oxygens_on_one_Si": 18, "O_O_bonds": 0}, "HSE06_on_that_structure": {"slab_gap_eV": 5.036}, "structure_from_the_learned_potentials": {"cell_angstrom": [10.5, 10.5, 29.0], "elements": "O Si Si O O Si Si O O Si O O Si O O O O O Si O O O O O O O O O Si O O Si O O O Si Si O O O Si O O O Si O O Si O O Si Si Si O Si O O O O Si O O Si Si Si O Si Si O O O O Hf Hf O Hf Hf O O O Hf Hf O O O O O O O O O O Hf O O O Hf Hf Hf O O O O O O Hf O Hf O O O O O O O O O Hf Hf Hf O O O Hf O O O Hf O O Hf Hf Hf O O Hf O O Hf O O Hf O Hf Gd O O O O O O Sm O Sm Sm Gd O O O O Gd Gd O Sm", "tags": "10001011111010010011000010101010111011110000100001011100011010100010011012111211221212221212222112122111222112121122222121111112121121222211112211111111111111111111", "positions_angstrom": [[10.296, 0.143, 9.885], [2.773, 7.508, 6.09], [5.548, 6.995, 6.894], [3.584, 1.217, 7.835], [1.329, 2.189, 9.16], [3.217, 6.475, 8.6], [9.207, 5.985, 10.194], [6.38, 5.573, 16.243], [3.038, 0.749, 10.467], [4.011, 0.626, 11.781], [6.524, 2.238, 9.751], [2.497, 7.604, 7.689], [3.556, 3.234, 13.137], [8.548, 8.969, 5.932], [0.393, 4.509, 6.668], [0.35, 9.082, 12.583], [6.854, 7.806, 7.406], [10.115, 5.268, 9.031], [2.947, 1.806, 9.248], [3.298, 10.324, 12.946], [9.142, 8.653, 8.502], [6.147, 5.694, 6.132], [2.276, 0.732, 5.702], [8.913, 0.657, 7.469], [4.338, 3.888, 14.406], [10.33, 0.14, 5.324], [2.896, 4.479, 12.218], [8.212, 4.478, 7.376], [10.43, 1.749, 9.911], [4.796, 1.503, 5.552], [7.777, 6.389, 9.675], [2.027, 4.667, 6.622], [3.274, 6.417, 10.202], [10.263, 2.37, 11.398], [3.886, 3.069, 9.657], [0.05, 9.358, 8.922], [5.465, 3.465, 9.535], [4.432, 2.169, 12.269], [5.344, 10.392, 11.235], [4.428, 6.584, 12.504], [6.69, 4.342, 6.833], [7.545, 0.778, 5.208], [4.416, 7.71, 5.937], [2.776, 3.269, 6.212], [6.94, 10.214, 11.086], [5.593, 3.934, 7.975], [2.401, 5.958, 5.654], [9.656, 5.201, 7.484], [9.346, 6.672, 6.873], [8.921, 2.223, 9.312], [8.824, 0.057, 5.937], [3.081, 6.055, 11.779], [0.689, 7.982, 11.472], [1.028, 8.48, 9.931], [1.202, 10.078, 6.03], [2.55, 5.073, 8.11], [4.798, 6.534, 8.254], [9.855, 7.128, 11.108], [5.973, 4.48, 10.706], [6.364, 1.635, 5.965], [7.734, 0.799, 12.065], [6.475, 1.238, 7.548], [8.73, 5.403, 13.034], [3.366, 1.736, 6.319], [7.773, 1.135, 8.531], [0.888, 9.844, 7.62], [6.191, 0.529, 18.814], [8.456, 7.984, 7.198], [6.737, 3.186, 5.72], [9.927, 6.217, 13.706], [7.457, 10.407, 9.566], [1.851, 8.677, 5.436], [4.261, 3.183, 19.633], [4.478, 2.131, 23.366], [2.493, 2.12, 19.023], [8.249, 3.229, 19.716], [0.999, 8.622, 19.637], [2.727, 0.982, 23.79], [9.847, 4.655, 20.114], [1.776, 8.207, 15.225], [2.725, 10.048, 22.262], [6.23, 10.047, 22.261], [4.754, 8.034, 15.682], [4.478, 3.384, 21.784], [6.297, 7.039, 19.84], [6.23, 8.674, 23.731], [9.728, 8.673, 23.742], [7.989, 8.636, 21.779], [7.545, 7.976, 17.765], [2.725, 6.235, 23.791], [7.161, 1.733, 19.174], [4.478, 0.659, 21.975], [9.725, 4.793, 22.267], [7.977, 5.912, 21.971], [6.229, 0.982, 23.789], [1.609, 9.302, 17.81], [8.084, 8.322, 19.663], [4.477, 7.381, 23.363], [5.996, 5.53, 18.3], [0.969, 8.635, 21.779], [7.98, 3.386, 21.782], [9.644, 9.65, 20.109], [6.359, 9.786, 19.92], [8.641, 3.868, 13.713], [0.977, 0.662, 21.974], [2.724, 4.795, 22.269], [4.476, 5.909, 21.976], [0.964, 3.201, 19.696], [6.14, 4.287, 20.019], [6.229, 3.423, 23.737], [0.913, 4.268, 15.088], [7.98, 0.662, 21.971], [4.717, 1.185, 19.021], [1.187, 6.699, 17.349], [0.976, 3.384, 21.787], [2.723, 8.674, 23.731], [6.227, 6.234, 23.789], [7.98, 2.129, 23.364], [6.227, 4.796, 22.266], [6.487, 8.872, 16.364], [4.478, 8.634, 21.779], [2.572, 7.39, 19.782], [2.569, 9.992, 20.15], [0.819, 6.29, 15.253], [8.128, 4.524, 18.093], [9.525, 5.966, 16.303], [9.841, 2.094, 19.607], [7.979, 7.381, 23.362], [4.212, 9.178, 18.036], [9.723, 3.421, 23.74], [2.936, 0.318, 18.188], [2.964, 7.716, 16.888], [0.974, 7.382, 23.363], [2.746, 4.377, 20.201], [9.724, 6.23, 23.791], [9.728, 10.043, 22.264], [9.727, 0.978, 23.792], [0.975, 5.91, 21.975], [4.438, 8.034, 19.701], [9.821, 7.254, 19.409], [4.612, 3.996, 17.869], [10.171, 5.674, 18.197], [2.727, 3.424, 23.742], [0.976, 2.128, 23.369], [0.24, 2.774, 13.513], [0.857, 4.074, 17.907], [2.347, 2.382, 13.823], [2.667, 1.128, 16.358], [7.34, 8.762, 11.68], [7.239, 6.031, 13.135], [4.398, 6.666, 18.108], [8.895, 9.801, 13.307], [1.774, 6.935, 12.147], [4.904, 6.083, 14.637], [2.705, 3.513, 16.141], [7.851, 2.884, 11.302], [6.437, 0.11, 17.286], [2.952, 5.899, 15.688], [7.66, 9.141, 14.902], [10.345, 0.814, 14.219], [1.856, 10.346, 14.475], [6.315, 6.737, 11.203], [8.985, 4.886, 11.454], [8.115, 4.499, 15.882]]}, "structure_after_r2SCAN": {"cell_angstrom": [10.5, 10.5, 29.0], "elements": "O Si Si O O Si Si O O Si O O Si O O O O O Si O O O O O O O O O Si O O Si O O O Si Si O O O Si O O O Si O O Si O O Si Si Si O Si O O O O Si O O Si Si Si O Si Si O O O O Hf Hf O Hf Hf O O O Hf Hf O O O O O O O O O O Hf O O O Hf Hf Hf O O O O O O Hf O Hf O O O O O O O O O Hf Hf Hf O O O Hf O O O Hf O O Hf Hf Hf O O Hf O O Hf O O Hf O Hf Gd O O O O O O Sm O Sm Sm Gd O O O O Gd Gd O Sm", "tags": "10001011111010010011000010101010111011110000100001011100011010100010011012111211221212221212222112122111222112121122222121111112121121222211112211111111111111111111", "positions_angstrom": [[10.299, 0.141, 9.878], [2.773, 7.508, 6.09], [5.548, 6.995, 6.894], [3.584, 1.217, 7.835], [1.285, 2.201, 9.076], [3.217, 6.475, 8.6], [9.146, 5.958, 10.177], [6.32, 5.326, 16.242], [2.909, 0.723, 10.421], [3.93, 0.516, 11.687], [6.495, 2.195, 9.72], [2.497, 7.604, 7.689], [3.457, 3.069, 13.098], [8.548, 8.969, 5.932], [0.393, 4.509, 6.668], [0.395, 8.973, 12.576], [6.854, 7.806, 7.406], [10.115, 5.268, 9.031], [2.892, 1.799, 9.215], [3.254, 10.155, 12.828], [9.142, 8.653, 8.502], [6.147, 5.694, 6.132], [2.276, 0.732, 5.702], [8.913, 0.657, 7.469], [4.232, 3.693, 14.382], [10.33, 0.14, 5.324], [2.812, 4.326, 12.179], [8.212, 4.478, 7.376], [10.408, 1.75, 9.856], [4.796, 1.503, 5.552], [7.711, 6.298, 9.627], [2.027, 4.667, 6.622], [3.321, 6.357, 10.197], [10.238, 2.36, 11.338], [3.845, 3.042, 9.638], [0.05, 9.358, 8.922], [5.427, 3.413, 9.512], [4.364, 2.036, 12.225], [5.244, 10.334, 11.038], [4.279, 6.477, 12.495], [6.69, 4.342, 6.833], [7.545, 0.778, 5.208], [4.416, 7.71, 5.937], [2.776, 3.269, 6.212], [6.849, 10.172, 11.013], [5.593, 3.934, 7.975], [2.401, 5.958, 5.654], [9.656, 5.201, 7.484], [9.346, 6.672, 6.873], [8.898, 2.227, 9.284], [8.824, 0.057, 5.937], [2.983, 5.903, 11.735], [0.636, 7.894, 11.419], [1.014, 8.434, 9.907], [1.202, 10.078, 6.03], [2.55, 5.073, 8.11], [4.798, 6.534, 8.254], [9.724, 7.182, 11.052], [5.9, 4.41, 10.707], [6.364, 1.635, 5.965], [7.612, 0.722, 12.051], [6.475, 1.238, 7.548], [8.597, 5.381, 13.001], [3.366, 1.736, 6.319], [7.773, 1.135, 8.531], [0.888, 9.844, 7.62], [6.011, 0.357, 18.787], [8.456, 7.984, 7.198], [6.737, 3.186, 5.72], [9.759, 6.224, 13.715], [7.47, 10.384, 9.537], [1.851, 8.677, 5.436], [4.145, 2.975, 19.565], [4.338, 1.876, 23.279], [2.354, 1.993, 18.775], [8.125, 3.006, 19.67], [0.858, 8.398, 19.551], [2.587, 0.727, 23.703], [9.733, 4.418, 20.063], [1.609, 7.972, 15.201], [2.585, 9.793, 22.176], [6.09, 9.792, 22.174], [4.536, 7.895, 15.678], [4.338, 3.129, 21.697], [6.2, 6.843, 19.778], [6.09, 8.419, 23.644], [9.588, 8.418, 23.655], [7.849, 8.381, 21.692], [7.377, 7.874, 17.707], [2.586, 5.98, 23.704], [6.956, 1.565, 19.19], [4.338, 0.404, 21.888], [9.585, 4.538, 22.18], [7.837, 5.657, 21.884], [6.089, 0.727, 23.702], [1.459, 9.101, 17.758], [7.953, 8.133, 19.587], [4.337, 7.126, 23.276], [5.893, 5.326, 18.266], [0.83, 8.38, 21.692], [7.84, 3.131, 21.695], [9.516, 9.44, 20.044], [6.188, 9.585, 19.859], [8.492, 3.815, 13.616], [0.837, 0.408, 21.887], [2.584, 4.54, 22.182], [4.336, 5.654, 21.889], [0.835, 2.99, 19.596], [5.976, 4.1, 19.994], [6.089, 3.168, 23.65], [0.768, 4.116, 15.022], [7.84, 0.407, 21.884], [4.529, 0.986, 19.006], [0.946, 6.546, 17.328], [0.836, 3.129, 21.7], [2.583, 8.42, 23.644], [6.087, 5.979, 23.702], [7.84, 1.874, 23.277], [6.087, 4.54, 22.179], [6.25, 8.748, 16.353], [4.339, 8.379, 21.692], [2.47, 7.215, 19.621], [2.382, 9.807, 20.078], [0.637, 6.096, 15.264], [7.968, 4.352, 18.146], [9.346, 5.621, 16.264], [9.706, 1.902, 19.424], [7.839, 7.126, 23.275], [4.1, 9.012, 17.983], [9.583, 3.166, 23.654], [2.782, 0.108, 18.111], [2.79, 7.494, 16.872], [0.834, 7.127, 23.276], [2.604, 4.134, 20.128], [9.584, 5.975, 23.704], [9.588, 9.788, 22.177], [9.587, 0.723, 23.705], [0.835, 5.655, 21.888], [4.353, 7.841, 19.608], [9.647, 7.049, 19.362], [4.527, 3.806, 17.829], [9.973, 5.463, 18.158], [2.587, 3.169, 23.655], [0.837, 1.873, 23.282], [0.13, 2.617, 13.468], [0.694, 3.912, 17.846], [2.247, 2.193, 13.749], [2.575, 0.811, 16.276], [7.185, 8.696, 11.588], [7.105, 6.002, 12.996], [4.329, 6.494, 18.037], [8.754, 9.547, 13.264], [1.616, 6.715, 12.009], [4.82, 5.923, 14.603], [2.561, 3.265, 16.194], [7.8, 2.852, 11.307], [6.276, 0.003, 17.248], [2.784, 5.717, 15.735], [7.403, 8.953, 14.881], [10.202, 0.647, 14.178], [1.744, 10.093, 14.348], [6.112, 6.698, 11.042], [8.982, 4.879, 11.444], [7.958, 4.021, 15.875]]}, "notes_on_the_results": {"known_limit": "Where our DFT code holds a lanthanide's 4f shell in the core, it uses pslibrary's PAW files with an added f projector. That projector was set by agreement with VASP, so a repeat in VASP isn't wholly independent. "}, "run_times": ["melt and quench of 2 cells with the learned potential PET-MAD, 64 runs (164 atoms): 3,923 to 6,856 s each on 4 vCPUs (AMD EPYC).", "r²SCAN relaxation in VASP, 127 runs (164 atoms): 1,276 to 7,498 s each on 16 vCPUs (AMD EPYC, Intel Xeon).", "HSE06 single point in VASP, 4 runs (164 atoms): 1,474 to 2,266 s each on 16 vCPUs (AMD EPYC)."]}